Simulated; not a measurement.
{"formula": "AgAuTe4", "space_group": "P2/c", "property": "the optical frequencies, with the atoms that move in each", "method": {"name": "lattice dynamics at Γ, starting from the crystal as relaxed in BLYP", "program": "our DFT code", "run_in": "BLYP", "as_run": ["Our DFT code calculated the vibrations at Γ by perturbation theory in BLYP, for the relaxed crystal."], "in_general": "The harmonic frequencies at the zone centre of the primitive cell are calculated in the ground state's own method and magnetic order, for a metal or an insulator. They leave out the longitudinal shift, anharmonicity and the rest of the zone, so they can't show that a crystal is stable. Against 15 or more crystals' measurements, r²SCAN's and HSE06's highest frequency was typically 2 or 3% off, more if soft. Our DFT code gives the force constants, or VASP the forces on displaced atoms, from which our own scripts take them. The scripts impose the crystal's symmetry and the acoustic sum rule, and find the modes."}, "notes": ["Our DFT code calculated the vibrations at Γ by perturbation theory in BLYP, for the relaxed crystal."], "values": {"lowest_optical_vibration_at_Γ_in_cm⁻¹": 32, "highest_vibration_at_Γ_without_the_longitudinal_shift_in_cm⁻¹": 150}, "structure": {"cell": {"a": 9.336, "b": 5.043, "c": 10.512, "beta": 123.93}, "sites": [["Ag", "2e", 0, 0.0271, 0.25], ["Au", "2b", 0.5, 0.5, 0], ["Te", "4g", 0.2073, 0.4388, 0.2074], ["Te", "4g", 0.3031, 0.1342, 0.038]], "relaxed_in": "BLYP", "starting_structure": "a measured one from the Crystallography Open Database"}, "notes_on_the_results": {"notes": ["Optical vibrations at Γ in cm⁻¹, each with the element that has the largest share of its kinetic energy: 32 (85% Ag), 34 (85% Te), 38 (77% Ag), 38 (37% Ag), 42 (39% Te), 42 (88% Ag), 45 (53% Te), 50 (100% Te), 51 (65% Te), 52 (67% Te), 62 (53% Au), 63 (41% Te), 66 (60% Au), 68 (92% Te), 68 (87% Te), 79 (87% Te), 84 (54% Te), 86 (99% Te), 96 (94% Te), 102 (98% Te), 103 (99% Te), 110 (84% Te), 111 (100% Te), 118 (48% Ag), 123 (66% Te), 134 (56% Te), 140 (57% Te), 141 (100% Te), 142 (60% Te), 147 (100% Te), 148 (51% Te), 149 (83% Te), 150 (93% Te).", "Each element's frequency in cm⁻¹, if one of its atoms moved in every primitive cell, all in step, with the other atoms held, as a root mean square over sites and directions: Ag 64, Au 94 and Te 98. The root mean square of all the frequencies at Γ, with the three acoustic ones as zero, is 93 cm⁻¹."]}, "run_times": {"this_calculation": ["Our DFT code, BLYP DFPT Γ-point phonons with their ground state (12 atoms, 240 k-points): 37 min on 16 vCPUs (Intel Xeon)."]}}